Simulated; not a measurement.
{"formula": "Cu3SbS4", "space_group": "Pmn2_1", "property": "surface energy and work function", "of": {"face": "(1 1 0)", "termination": "CuS, with S at 0.34 Å beneath it as cut"}, "method": {"name": "r²SCAN on a slab", "program": "dft", "known_error": "In our r²SCAN tests, work functions were 0.2 eV too low on average and up to 0.7 (37 faces of 16 crystals), and five elements' mean surface energies within 21% of measurement; compounds' are untested."}, "notes": ["The surface stress is rough: in our test on one face of a metal, it went from 0.8 to 1.9 N/m with the mesh and the thickness.", "The cut breaks 9.6 Cu–S (2.30 to 2.31 Å) bonds per nm², for the two new faces together.", "The slab is bare and stoichiometric. A learned potential (PET-OMat) chose its cut and starting positions, from which r²SCAN relaxed it. A reconstruction may have been missed, and no other thickness was tried.", "The values leave out spin–orbit coupling.", "The remaining notes are on the crystal's structure and ground state.", "A real form can lie above another if it is made at high pressure or temperature. DFT can also misrank two forms, as r²SCAN puts rutile above anatase, and hcp Co above bcc.", "r²SCAN puts Cu's and Ag's filled d levels too high, so such a compound's gap is typically 0.6 to 1.1 eV too narrow, and can close."], "caution": "Some of these results are doubtful; see the notes after them.", "values": {"surface_energy_J_per_m2": 0.25, "work_function_eV": null, "tensile_surface_stress_averaged_over_directions_N_per_m": -0.4, "outer_atoms_move_out_from_slab_middle_A": {"Cu": -0.57, "S": 0.03}}, "structure": {"cell": {"a": 7.551, "b": 6.544, "c": 6.266}, "sites": [["Cu", "2a", 0, 0.1664, 0], ["Cu", "4b", 0.2514, 0.3316, 0.499], ["Sb", "2a", 0, 0.8333, 0.5026], ["S", "2a", 0, 0.1802, 0.6356], ["S", "2a", 0, 0.8324, 0.1145], ["S", "4b", 0.2388, 0.3428, 0.1352]], "relaxed_in": "r²SCAN", "starting_structure": "a calculated one from the Materials Project", "slab": {"atoms": 48, "thickness_A": 14.8, "surface_cell": {"a": 6.27, "b": 9.99, "gamma": 90.0}}}, "ground_state": {"method": "r²SCAN", "program": "dft", "energy_above_hull_meV_per_atom": 21, "magnetic_order": "none"}, "notes_on_the_results": {"notes": ["The crystal has next to no gap, but the slab has one of 0.21 eV, and its Fermi level is taken at the middle of that. So its levels are unreliable, and aren't given as values.", "The atoms of so soft a crystal can stay where the learned potential left them, with forces under the limit, so the outer atoms' moves are unsure.", "The remaining notes are on the crystal's structure and ground state.", "Another structure of this formula, a measured one (COD 9011133) in space group I-42m, lies 7 meV per atom below the crystal."]}, "run_times": {"this_property": ["The learned potential PET-OMat, first guess at the structure, which DFT may not use (16 atoms): 10 s on 4 vCPUs (AMD EPYC).", "The learned potential PET-OMat, screening and relaxations of candidate slabs, 3 runs (at most 112 atoms): from 70 s (1 face) to 4.2 min (13 faces) on 16 vCPUs (AMD EPYC), summing to 6.6 min.", "r²SCAN relaxation in a fixed cell, 4 runs (cell with vacuum): from 50 s (32 atoms, 30 k-points, 4 steps) to 94 s (32 atoms, 36 k-points, 5 steps) on 16 vCPUs (AMD EPYC), summing to 4.8 min.", "r²SCAN single point, 7 runs: from 31 s (16 atoms, 9×9×9 k-mesh) to 2.1 min (32 atoms, 81 k-points, cell with vacuum) on 16 vCPUs (AMD EPYC), summing to 8.8 min.", "r²SCAN single point with band energies (48 atoms, 54 k-points, bands at 14 k-points, cell with vacuum): 2.0 min on 16 vCPUs (AMD EPYC).", "Together these used 5.9 vCPU-hours.", "These runs were for 4 cuts of its faces together."]}}